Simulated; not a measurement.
{"formula": "BaPtO3", "space_group": "C2/m", "property": "refractive index and optical absorption", "method": {"name": "r²SCAN by independent particles, moved to HSE06's gap, without excitons, local fields, phonons or spin–orbit coupling", "program": "dft", "known_error": "In our tests on 54 crystals with direct gaps over 1.2 eV, it missed the refractive index measured below the gap by 3% on average, while Abbe numbers were about a quarter too high, and absorption near the edge was often only half the measured."}, "notes": ["If p, d or f levels of Pt form a band edge, spin–orbit coupling mixes them, which can brighten a weak or forbidden transition, though not one that parity forbids.", "If this gap lies between the filled and the empty d levels of Pt, excitations within that shell can absorb light far below it.", "The onsets share the error of HSE06's gap. We have no test on such crystals, and in our tests on nine compounds of Pd, Pt or Ir without moments, none an oxide, fluoride or chloride, HSE06 missed the measured gap by 0.3 eV on average, either way.", "Coordinates of k are in the reciprocal axes of the conventional cell.", "The remaining notes are on the crystal's structure and ground state.", "In our tests on compounds of Rh, Ir, Pd, Pt or Au with oxygen or a halogen, the gap in r²SCAN was typically 30 to 50% narrower than HSE06's, which may itself be too wide.", "With spin–orbit coupling a gap in r²SCAN is usually too narrow, so it needn't be nearer the real one than the gap without."], "caution": "Some of these results are doubtful; see the notes after them.", "values": {"refractive_index_at_long_wavelengths": 2.19, "electronic_permittivity": 4.78, "refractive_index_at_589_nm": 2.25, "refractive_index_at_589_nm_by_polarisation": {"along b": 2.15, "nearly perpendicular to the bc plane": 2.15, "at 4° from c": 2.45}, "birefringence_at_long_wavelengths": 0.274, "birefringence_at_589_nm": 0.303, "abbe_number": 24, "onset_of_direct_absorption_at_1_per_μm_eV": 4.18, "onset_above_band_gap_eV": 0.65, "onset_of_direct_absorption_at_10_per_μm_eV": 4.48, "direct_absorption_at_589_nm_per_μm": 0, "efficiency_of_an_ideal_solar_cell_0.5_μm_thick_by_direct_absorption_percent": 0.0}, "structure": {"cell": {"a": 10.056, "b": 5.668, "c": 5.547, "beta": 103.01}, "sites": [["Ba", "4i", 0.3301, 0, 0.2693], ["Pt", "2a", 0, 0, 0], ["Pt", "2c", 0, 0, 0.5], ["O", "4i", 0.1521, 0, 0.8133], ["O", "8j", 0.0766, 0.227, 0.2836]], "relaxed_in": "r²SCAN", "starting_structure": "a calculated one from the Open Quantum Materials Database"}, "ground_state": {"method": "r²SCAN", "program": "dft", "energy_above_hull_meV_per_atom": 24, "magnetic_order": "none"}, "notes_on_the_results": {"notes": ["Every transition is moved up by 1.37 eV, which makes the least direct gap 3.76 eV, as in HSE06. The band gap in HSE06 is 3.54 eV, and without phonons nothing is absorbed between the two.", "The transition across r²SCAN's least direct gap, at the zone-boundary point k = (0.5, 0.5, 0), is forbidden or nearly so: its Kane energy 2|p|²/m is under 0.01 eV. The first transition at that point whose mean Kane energy is 1 eV or more lies 2.28 eV higher.", "Direct absorption that is under 1 per μm, but can still matter in a thick piece, begins at the least direct gap of 3.76 eV.", "The polarisations' onsets lie close together: their spread, from where one reaches 1 per μm to where all do, is 0.06 eV.", "Up to 11 eV, the mean ε₂, smoothed by 0.1 eV, has peaks of 2.4 at 4.8 eV, 12 at 6.1 eV and 4.7 at 9.0 eV.", "Spin–orbit coupling, which is left out, narrows the least direct gap by 0.14 eV, and may move the onsets by as much.", "The remaining notes are on the crystal's structure and ground state.", "The crystal lies 24 meV per atom above another structure of this formula, one built by analogy with a form of BaMnO₃, in space group P6_3cm."]}, "run_times": {"this_property": ["HSE06 single point with band energies (10 atoms, 4×4×4 k-mesh, bands at 1 k-point): 14 s on 16 vCPUs (AMD EPYC).", "r²SCAN single point with independent-particle optics (10 atoms, 5×5×5 k-mesh, 99 bands, k·p interpolation between the k-points): 49 s on 4 vCPUs (AMD EPYC).", "r²SCAN single point with independent-particle optics (10 atoms, 5×5×5 k-mesh, 1 k-point for the optics, 36 empty bands): 14 s on 4 vCPUs (AMD EPYC).", "Together these used 7.9 vCPU-minutes."]}}